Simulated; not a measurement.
{"formula": "Cs2AgCl3", "space_group": "Pnma", "property": "lattice thermal conductivity", "of": {"temperature_K": 600}, "method": {"name": "the phonons' Boltzmann equation with three-phonon, four-phonon and isotope scattering, and wave-like tunnelling between branches, on forces from r²SCAN+rVV10", "program": "The DFT code, phono3py 4.13 and FourPhonon 1.3, with our own scripts for the force constants", "known_error": "In our tests near 300 K, some in PBEsol, crystals that were too anharmonic for this method or had imaginary modes came out at 0.3 to 4 times the measured value."}, "notes": ["An element's sites are numbered in the order in which the structure lists them.", "Wavevectors q are in the reciprocal axes of the conventional cell.", "The remaining notes are on the crystal's structure and ground state.", "r²SCAN+rVV10 puts Cu's and Ag's filled d levels too high, so such a compound's gap is typically 1 to 2 eV too narrow, and can close."], "caution": "Some of these results are doubtful; see the notes after them.", "structure": {"cell": {"a": 13.087, "b": 4.513, "c": 13.685}, "sites": [["Cs", "4c", 0.0127, 0.25, 0.173], ["Cs", "4c", 0.1732, 0.25, 0.5188], ["Ag", "4c", 0.2544, 0.25, 0.8005], ["Cl", "4c", 0.137, 0.25, 0.951], ["Cl", "4c", 0.2765, 0.25, 0.2106], ["Cl", "4c", 0.4421, 0.25, 0.8595]], "relaxed_in": "r²SCAN+rVV10", "starting_structure": "a measured one from the Crystallography Open Database"}, "values": {"conductivity_W_per_m_K": null}, "ground_state": {"method": "r²SCAN+rVV10", "program": "dft", "energy_above_hull_meV_per_atom": 6, "magnetic_order": "none"}, "notes_on_the_results": {"notes": ["The conductivity isn't settled, since in displacements as large as thermal motion's at 600 K the cubic forces are 54.8% of the harmonic ones, and we trust force constants of the lattice at rest only up to 30%. The fitted force constants give no imaginary phonon.", "Its phonons' widths are on average 19.5% of their frequencies, counting none as over 100%, where we trust this perturbation theory only up to 8%. Without four-phonon scattering, whose calculated rates are unsure once they are so high, the mean width would be 10.2%. The solution itself came to 0.31 W/(m K), as a mean over directions. That and the figures below may be far off, and count as no values. In our tests, crystals that were too anharmonic mostly came out at 0.4 to 0.9 times their measured conductivities, but CuI at 4 times. The force constants were fitted to the forces in 58 randomly displaced supercells, with Born charges found by perturbation theory with r²SCAN.", "By direction, the solution came to 0.30 W/(m K) along a, 0.33 along b and 0.31 along c.", "The heat capacity is 1.22 MJ/(m³ K). In displacements as large as classical thermal motion's, the cubic forces are 55% of the harmonic ones. The strongest bonds set that figure, which says little of a loosely held atom. Over all the modes, most of which carry little heat, the phonons' widths are on average 19.5% of their frequencies, and would be 10.2% without four-phonon scattering. Four-phonon collisions make 26% of the scattering of those that carry the heat.", "Half of the heat is carried by phonons below 20 cm⁻¹, and nine tenths below 52, in a spectrum that reaches 215 and whose widest gap runs from 79 to 99. Half is carried by free paths of over 4.7 nm, in modes that hold 0.85% of the heat capacity. Half is carried by phonons that are faster than 1.2 km/s, and half by those that live longer than 3.9 ps. These medians follow whichever modes still carry the heat, so more scattering can raise them.", "By frequency, in steps of 10 cm⁻¹ from zero, the shares of the heat are 11, 36, 19, 13, 9, 5 and 3%, with 3% above 70. By branch, counted from the lowest at each wavevector, the first 6 carry 18, 18, 25, 4, 4 and 4%, and the other 66 together 28%.", "These are the 8 modes with the largest shares of the heat on this mesh of 325 wavevectors, each with its number of equivalent wavevectors, its frequency, speed and lifetime, and their joint share: branch 3 at q = (0, 0, 1/5), ×2, 13 cm⁻¹, 2.7 km/s, 22 ps, 5.6%; branch 3 at q = (1/5, 0, 0), ×2, 14 cm⁻¹, 2.5 km/s, 16 ps, 3.7%; branch 3 at q = (1/5, 0, 1/5), ×4, 19 cm⁻¹, 2.5 km/s, 7.7 ps, 3.0%; branch 3 at q = (0, 1/13, 0), ×2, 15 cm⁻¹, 2.5 km/s, 10 ps, 2.9%; branch 1 at q = (0, 1/13, 1/5), ×4, 8 cm⁻¹, 1.1 km/s, 28 ps, 2.1%; branch 3 at q = (1/5, 1/13, 0), ×4, 19 cm⁻¹, 2.4 km/s, 5.5 ps, 2.1%; branch 3 at q = (0, 1/13, 1/5), ×4, 20 cm⁻¹, 2.4 km/s, 4.9 ps, 1.9%; branch 2 at q = (1/5, 0, 1/5), ×4, 10 cm⁻¹, 1.4 km/s, 15 ps, 1.8%. The modes nearest Γ also stand for the longer waves that the mesh misses, so their shares, and those of the lowest frequencies, depend on the mesh. The four-phonon rates are sampled at random, so the lifetime and share of a mode that is scattered mostly that way can be far off.", "It would be 22% higher without four-phonon scattering, the same with one isotope of each element, and the same by relaxation times, which treat every collision as resisting the flow. Tunnelling between modes gives 51% of it, or 0.16 W/(m K), which is left out of the shares of the heat above. Our own correction for the longest sound waves, which phono3py's mesh samples poorly, gives 7% of the conductivity. In grains of 100 nm, whose walls scatter every phonon, it is 0.30 W/(m K), or 97% as much. That includes 0.16 W/(m K) of tunnelling, which was calculated again with the walls' scattering added to the modes' widths. Of the heat in those grains, tunnelling aside, half is carried below 23 cm⁻¹ and nine tenths below 54, and the lowest three branches carry 56%. With tunnelling, the conductivity within such a grain is 0.29 W/(m K) along a, 0.32 along b and 0.29 along c. Tunnelling isn't calculated again for the mean values without four-phonon scattering and with one isotope of each element, but is held at 0.16 W/(m K).", "By the fitted force constants, the lowest optical mode at Γ is 26 cm⁻¹, moving the atoms mostly along b, with 75% of its kinetic energy on Cs (57% on Cs1 and 18% on Cs2) and 21% on Cl (11% on Cl1); and the lowest mode of the waves that double the cell, at q = (1/2, 0, 0), is 16 cm⁻¹, moving the atoms mostly along b, with 50% of its kinetic energy on Cs (27% on Cs2 and 23% on Cs1), 29% on Ag and 20% on Cl. Under 40 cm⁻¹ the fit can be off by tens of cm⁻¹, and can hide a weak instability. A mode can be low because its atoms are heavy, so these shares needn't show which atom is held most loosely.", "At 600 K its phonons are strongly damped. Heat then also shifts their frequencies, which is left out, and can change the value by a third or more.", "A separate calculation of its harmonic spectrum, by frozen waves, found no imaginary mode at its own wavevectors."]}, "run_times": {"this_property": ["Drawing of randomly displaced supercells: 2 s on 4 vCPUs (AMD EPYC).", "r²SCAN+rVV10 single point, 62 runs: from 8 s (72 atoms, 1 k-point) to 34 s (120 atoms, 3 k-points) on 16 vCPUs, summing to 18 min.", "r²SCAN DFPT permittivity and Born charges with their ground state (24 atoms, 12 k-points, further k-points of its own for the field's response): 43 s on 16 vCPUs (AMD EPYC).", "phono3py and FourPhonon, phonon Boltzmann transport with three-phonon scattering and randomly sampled four-phonon processes, after a fit of force constants to given forces (24 atoms, 325 three-phonon q-points): 9.4 min on 16 vCPUs (Intel Xeon).", "Together these used 7.4 vCPU-hours."]}}